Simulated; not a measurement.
{"formula": "Rb3Mn2Cl7", "space_group": "I4/mmm", "property": "band gap", "method": {"name": "HSE06, without phonons or spin–orbit coupling", "program": "dft", "known_error": "We have no test on such salts of divalent manganese, and in our tests on ten ionic halides without moments, to which it gave 4 to 6 eV, HSE06 was 1.1 to 2.6 eV narrower than the measured band gap."}, "notes": ["Whether the gap is direct is judged in the zone of the magnetic cell, which is twice as large as the crystal's primitive cell and folds its bands.", "Excitations within a partly filled d shell can absorb light far below this gap.", "The remaining notes are on the crystal's structure and ground state.", "r²SCAN+U+rVV10 can choose the wrong magnetic order, or give one to a crystal that really has none."], "caution": "The crystal's structure or ground state is in some doubt; see the notes after the results.", "structure": {"cell": {"a": 5.03, "c": 26.048}, "sites": [["Rb", "2a", 0, 0, 0], ["Rb", "4e", 0, 0, 0.1815], ["Mn", "4e", 0, 0, 0.4015], ["Cl", "2b", 0, 0, 0.5], ["Cl", "4e", 0, 0, 0.3057], ["Cl", "8g", 0, 0.5, 0.0947]], "relaxed_in": "r²SCAN+U+rVV10 (U = 1.7 eV on Mn)", "starting_structure": "a calculated one from the Materials Project"}, "values": {"band_gap_eV": 5.45, "gap_type": "indirect", "least_direct_gap_eV": 5.6, "sizes_of_the_largest_moments_within_atomic_spheres_μB": {"Mn": 4.45}}, "measured": ["Measured: ordered moment 4.3 μB (Sr3Ti2O7 type, for Mn, along c, precipitated from solution, neutron diffraction).", "Measured: ordered moment 4.2 μB (Sr3Ti2O7 type, for Mn, along c, grown from the melt, neutron diffraction)."], "ground_state": {"method": "r²SCAN+U+rVV10", "program": "dft", "energy_above_hull_meV_per_atom": 0, "band_gap_eV": 4.72, "magnetic_order": "antiferromagnetic"}, "notes_on_the_results": {"notes": ["The remaining notes are on the crystal's structure and ground state.", "Learned potentials relaxed some other structures of this formula and put them higher, and DFT didn't calculate them, so one may still be lower."]}, "run_times": {"this_property": ["HSE06 single point with band energies (24 atoms, 15 k-points, bands at 8 k-points, spin-polarised): 69 s on 32 vCPUs (AMD EPYC)."]}}